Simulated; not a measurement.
{"formula": "SrCrO4", "space_group": "P2_1/c", "property": "lattice thermal conductivity", "of": {"temperature_K": 600}, "method": {"name": "the phonons' Boltzmann equation with three-phonon, four-phonon and isotope scattering, and wave-like tunnelling between branches, on forces from r²SCAN", "program": "The DFT code, phono3py 4.13 and FourPhonon 1.3, with our own scripts for the force constants", "known_error": "In our tests near 300 K, some in PBEsol, crystals that were too anharmonic for this method or had imaginary modes came out at 0.3 to 4 times the measured value."}, "notes": ["An element's sites are numbered in the order in which the structure lists them.", "Wavevectors q are in the reciprocal axes of the conventional cell.", "The remaining notes are on the crystal's structure and ground state.", "In a chromate or an alkali metal's vanadate, the gap in r²SCAN can be too wide, as four were by 15 to 23% in our tests."], "caution": "Some of these results are doubtful; see the notes after them.", "structure": {"cell": {"a": 6.734, "b": 7.392, "c": 8.595, "beta": 126.57}, "sites": [["Sr", "4e", 0.1709, 0.1578, 0.2731], ["Cr", "4e", 0.3119, 0.6652, 0.1971], ["O", "4e", 0.1199, 0.6618, 0.6197], ["O", "4e", 0.2003, 0.5046, 0.2568], ["O", "4e", 0.33, 0.6019, 0.0238], ["O", "4e", 0.4071, 0.2202, 0.1217]], "relaxed_in": "r²SCAN", "starting_structure": "a measured one from the Crystallography Open Database"}, "values": {"conductivity_W_per_m_K": null}, "ground_state": {"method": "r²SCAN", "program": "dft", "energy_above_hull_meV_per_atom": 0, "magnetic_order": "none"}, "notes_on_the_results": {"notes": ["The conductivity isn't settled, since at 600 K the calculated widths of its phonons are on average 9.6% of their frequencies, and we trust this perturbation theory only up to 8%. Without four-phonon scattering, whose calculated rates are unsure once they are so high, the mean width would be 5.1%. The fitted force constants give no imaginary phonon.", "The solution itself came to 0.96 W/(m K), as a mean over directions. That and the figures below may be far off, and count as no values. In our tests, crystals that were too anharmonic mostly came out at 0.4 to 0.9 times their measured conductivities, but CuI at 4 times. The force constants were fitted to the forces in 70 randomly displaced supercells, with Born charges found by perturbation theory with r²SCAN.", "By direction, the solution came to 1.03 W/(m K) along a, 0.94 along b and 0.99 along c, and its principal values are 0.88, 0.94 and 1.04. The lowest lies 17° from the normal to a and b.", "The heat capacity is 2.61 MJ/(m³ K). In displacements as large as classical thermal motion's, the cubic forces are 20% of the harmonic ones. The strongest bonds set that figure, which says little of a loosely held atom. Over all the modes, most of which carry little heat, the phonons' widths are on average 9.6% of their frequencies, and would be 5.1% without four-phonon scattering. Four-phonon collisions make 33% of the scattering of those that carry the heat.", "Half of the heat is carried by phonons below 48 cm⁻¹, and nine tenths below 207, in a spectrum that reaches 1014 and whose widest gap runs from 467 to 885. Half is carried by free paths of over 3.3 nm, in modes that hold 0.79% of the heat capacity. Half is carried by phonons that are faster than 2.3 km/s, and half by those that live longer than 1.2 ps. These medians follow whichever modes still carry the heat, so more scattering can raise them.", "By frequency, in steps of 50 cm⁻¹ from zero, the shares of the heat are 51, 26, 9, 3, 1, 0, 0, 2, 2 and 1%, with 4% above 500. By branch, counted from the lowest at each wavevector, the first 6 carry 26, 24, 17, 3, 1 and 2%, and the other 66 together 26%.", "These are the 8 modes with the largest shares of the heat on this mesh of 245 wavevectors, each with its number of equivalent wavevectors, its frequency, speed and lifetime, and their joint share: branch 1 at q = (0, 1/7, 0), ×2, 13 cm⁻¹, 2.0 km/s, 21 ps, 2.7%; branch 2 at q = (0, 1/7, 0), ×2, 18 cm⁻¹, 2.8 km/s, 11 ps, 2.6%; branch 3 at q = (1/7, 1/7, 0), ×4, 48 cm⁻¹, 4.3 km/s, 1.9 ps, 2.5%; branch 3 at q = (1/7, 0, −1/5), ×2, 43 cm⁻¹, 5.2 km/s, 2.1 ps, 2.5%; branch 1 at q = (1/7, 0, −1/5), ×2, 24 cm⁻¹, 2.8 km/s, 7.1 ps, 2.4%; branch 3 at q = (1/7, 0, 0), ×2, 43 cm⁻¹, 5.0 km/s, 2.0 ps, 2.2%; branch 3 at q = (0, 1/7, 0), ×2, 36 cm⁻¹, 5.4 km/s, 2.4 ps, 2.2%; branch 1 at q = (1/7, 1/7, −1/5), ×4, 27 cm⁻¹, 3.0 km/s, 3.3 ps, 2.0%. The modes nearest Γ also stand for the longer waves that the mesh misses, so their shares, and those of the lowest frequencies, depend on the mesh. The four-phonon rates are sampled at random, so the lifetime and share of a mode that is scattered mostly that way can be far off.", "It would be 37% higher without four-phonon scattering, the same with one isotope of each element, and the same by relaxation times. Tunnelling between modes gives 54% of it, or 0.52 W/(m K), which is left out of the shares of the heat above. Our own correction for the longest sound waves, which phono3py's mesh samples poorly, gives 7% of the conductivity. In grains of 100 nm, whose walls scatter every phonon, it is 0.93 W/(m K), or 97% as much. Of the heat in those grains, tunnelling aside, half is carried below 51 cm⁻¹ and nine tenths below 232, and the lowest three branches carry 65%. With the bulk crystal's tunnelling, the conductivity within such a grain is 1.00 W/(m K) along a, 0.91 along b and 0.95 along c. Tunnelling isn't calculated again for the mean values without four-phonon scattering, with one isotope of each element and in grains, but is held at 0.52 W/(m K).", "By the fitted force constants, the lowest optical mode at Γ is 61 cm⁻¹, with 62% of its kinetic energy on Sr and 29% on O (11% on O2); and the lowest mode of the waves that double the cell, at q = (0, 0, 1/2), is 40 cm⁻¹, moving the atoms mostly along a, with 54% of its kinetic energy on Sr, 28% on O (10% on O2) and 18% on Cr. Under 40 cm⁻¹ the fit can be off by tens of cm⁻¹, and can hide a weak instability.", "At 600 K its phonons are strongly damped. Heat then also shifts their frequencies, which is left out, and can change the value by a third or more.", "A separate calculation of its harmonic spectrum, by frozen waves, found no imaginary mode at its own wavevectors."]}, "run_times": {"this_property": ["Drawing of randomly displaced supercells: 3 s on 4 vCPUs (Intel Xeon).", "r²SCAN single point, 74 runs: from 9 s (72 atoms, 4 k-points) to 52 s (120 atoms, 2×2×2 k-mesh) on 16 vCPUs, summing to 24 min.", "r²SCAN DFPT permittivity and Born charges with their ground state (24 atoms, 36 k-points, further k-points of its own for the field's response): 33 s on 16 vCPUs (Intel Xeon).", "phono3py and FourPhonon, phonon Boltzmann transport with three-phonon scattering and randomly sampled four-phonon processes, after a fit of force constants to given forces (24 atoms, 245 three-phonon q-points): 6.3 min on 16 vCPUs (AMD EPYC).", "Together these used 8.3 vCPU-hours."]}}